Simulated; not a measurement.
{"formula": "KRuCl4", "space_group": "P-1", "property": "refractive index and optical absorption", "method": {"name": "r²SCAN+rVV10 by independent particles, moved to HSE06's gap, without excitons, local fields, phonons or spin–orbit coupling", "program": "dft", "known_error": "We have no test on magnets, and in our tests on 54 other crystals with direct gaps over 1.2 eV, it missed the refractive index measured below the gap by 3% on average."}, "notes": ["The onsets share the error of HSE06's gap. In our one test on a magnet of a 4d or 5d metal HSE06's gap was about 2 eV wider than the measured one, and in 44 magnetic insulators of 3d metals it missed by 0.7 eV on average.", "Coordinates of k are in the reciprocal axes of the conventional cell.", "The remaining notes are on the crystal's structure and ground state.", "Without a U, the gap in r²SCAN+rVV10 of a compound with moments on an open d shell can be several times too narrow.", "r²SCAN+rVV10 can choose the wrong magnetic order, or give one to a crystal that really has none."], "caution": "Some of these results are doubtful; see the notes after them.", "structure": {"cell": {"a": 6.076, "b": 6.848, "c": 7.943, "alpha": 100.82, "beta": 102.9, "gamma": 108.96}, "sites": [["K", "2i", 0.2348, 0.1339, 0.3623], ["Ru", "2i", 0.3184, 0.5979, 0.1075], ["Cl", "2i", 0.0154, 0.7423, 0.0173], ["Cl", "2i", 0.2359, 0.6045, 0.3827], ["Cl", "2i", 0.3711, 0.0605, 0.7598], ["Cl", "2i", 0.3994, 0.5689, 0.8279]], "relaxed_in": "r²SCAN+rVV10", "starting_structure": "a calculated one from the Alexandria database"}, "values": {"refractive_index_at_long_wavelengths": 2.02, "electronic_permittivity": 4.07, "refractive_index_at_589_nm": 2.1, "refractive_index_at_589_nm_by_polarisation": {"at 37° from a": 1.95, "at 48° from c": 2.06, "another way at 48° from c": 2.26}, "birefringence_at_long_wavelengths": 0.186, "birefringence_at_589_nm": 0.314, "abbe_number": null, "onset_of_direct_absorption_at_1_per_μm_eV": 1.89, "onset_above_band_gap_eV": 0.04, "onset_of_direct_absorption_at_10_per_μm_eV": 3.65, "direct_absorption_at_589_nm_per_μm": 5.8, "efficiency_of_an_ideal_solar_cell_0.5_μm_thick_by_direct_absorption_percent": 18.2}, "ground_state": {"method": "r²SCAN+rVV10", "program": "dft", "energy_above_hull_meV_per_atom": 19, "magnetic_order": "ferromagnetic", "kind_of_order_is_decided_in_this_method": false}, "notes_on_the_results": {"notes": ["Every transition is moved up by 1.35 eV, which makes the least direct gap 1.88 eV, as in HSE06. The band gap in HSE06 is 1.85 eV, and without phonons nothing is absorbed between the two.", "The transition across r²SCAN+rVV10's least direct gap, at the zone-boundary point k = (0, 0, 0.5), is forbidden or nearly so: its Kane energy 2|p|²/m is under 0.01 eV. No transition at that point up to 3.0 eV higher has a mean Kane energy of 1 eV.", "Some polarisation reaches 1 per μm at 1.88 eV, and at 1.97 eV all of them do, a spread of 0.09 eV. The first polarisation lies at 30° from a and the last at 58° from b, 86° apart.", "Up to 9 eV, the mean ε₂, smoothed by 0.1 eV, has peaks of 1.3 at 2.3 eV, 3.3 at 4.0 eV and 4.7 at 6.5 eV.", "Light of 589 nm lies above the direct gap, so the index there is the real part of a complex one, which we haven't tested and which can change fast with the wavelength. The mean index doesn't rise from 656 nm to 486, where it is 2.36 and 1.86, so it has no Abbe number.", "Sunlight (AM1.5G) offers 18.2 mA/cm² above the band gap of 1.85 eV, of which a film 500 nm thick on a mirror, with no reflection at its front, absorbs 12.8. With only the radiative loss of a perfect absorber with that gap, a film's efficiency would be 18.2%. That is as uncertain as the absorption near the edge.", "The shift exceeds the gap that it corrects, so the strength of the absorption near the edge is uncertain. Where that absorption is strong, the index is uncertain too, even at long wavelengths. In a magnet one shift for all transitions is crude, and those within an ion's own shell, which colour many such crystals, are missing.", "The remaining notes are on the crystal's structure and ground state.", "The crystal's relaxation began in space group C2/c with 12 atoms in the primitive cell, and didn't keep that symmetry.", "The magnetic order is undecided, since the lowest states are too close to rank with confidence.", "The gap depends on the order: in r²SCAN+rVV10 and on the same k-points, another state, with opposed spins and no net moment, has a gap that is 0.09 eV wider.", "The ground state leaves out spin–orbit coupling, which is strong on Ru, and can change or remove the moments, and with them the order and any gap."]}, "run_times": {"this_property": ["HSE06 single point with band energies (12 atoms, 36 k-points, bands at 9 k-points, spin-polarised): 61 s on 16 vCPUs (Intel Xeon).", "r²SCAN+rVV10 single point with independent-particle optics (12 atoms, 144 k-points, 118 bands, k·p interpolation between the k-points, spin-polarised): 79 s on 16 vCPUs (Intel Xeon).", "r²SCAN+rVV10 single point with independent-particle optics (12 atoms, 144 k-points, 1 k-point for the optics, 29 empty bands, spin-polarised): 62 s on 16 vCPUs (Intel Xeon).", "Together these used 54 vCPU-minutes."]}}